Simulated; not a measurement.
{"formula": "CsCdRuCl6", "space_group": "C2", "property": "effective masses", "method": {"name": "r²SCAN+rVV10 without spin–orbit coupling or phonons, as the bare bands' conductivity masses, averaged over each edge's carriers at 300 K", "program": "The DFT code and BoltzTraP2 26.3.1"}, "notes": ["A carrier's mass is the harmonic mean over directions.", "The distance to the next band is the least at one k-point, among the states within 0.1 eV of the edge.", "A density-of-states mass is that of one band with both spins which would hold as many carriers.", "The moments are held in their order, which a real crystal may have lost at 300 K. Another order, even of nearly the same energy, can halve or double a heavy mass.", "Values are capped at 50 mₑ. A heavier mass is only rough, and the interpolation's noise can make it far too light.", "Coordinates of k are in the reciprocal axes of the conventional cell.", "The remaining notes are on the crystal's structure and ground state.", "Without a U, the gap in r²SCAN+rVV10 of a compound with moments on an open d shell can be several times too narrow.", "r²SCAN+rVV10 can choose the wrong magnetic order, or give one to a crystal that really has none."], "caution": "Some of these results are doubtful; see the notes after them.", "values": {"electron_mass_mₑ": 14, "electron_masses_by_direction_mₑ": {"at 2° from c": 7.1, "along b": 19, "at 2° from the normal to the bc plane": "over 50"}, "electron_density_of_states_mass_mₑ": 5.5, "effective_density_of_conduction_states_at_300_K_per_cm3": 3.2e+20, "conduction_bottom_at": "zone-boundary point k = (1, 0, −0.5)", "distance_to_the_next_conduction_band_of_its_spin_eV": 0.0, "distance_to_the_conduction_bottom_of_the_other_spin_eV": 1.38, "hole_mass_mₑ": 14, "hole_masses_by_direction_mₑ": {"along c": 6.2, "along b": 26, "normal to the bc plane": "over 50"}, "hole_density_of_states_mass_mₑ": 8.9, "effective_density_of_valence_states_at_300_K_per_cm3": 6.7e+20, "valence_top_at": "zone-boundary point k = (0, 0, 0.5)", "distance_to_the_next_valence_band_of_its_spin_eV": 0.0, "distance_to_the_valence_top_of_the_other_spin_eV": 0.35}, "structure": {"cell": {"a": 16.599, "b": 11.147, "c": 6.551, "beta": 112.66}, "sites": [["Cs", "2a", 0, 0, 0], ["Cs", "2b", 0, 0.4758, 0.5], ["Cd", "4c", 0.2482, 0.8196, 0.7259], ["Ru", "4c", 0.2476, 0.1554, 0.767], ["Cl", "4c", 0.1528, 0.2876, 0.8524], ["Cl", "4c", 0.1555, 0.1679, 0.3881], ["Cl", "4c", 0.1596, 0.5108, 0.2933], ["Cl", "4c", 0.16, 0.6609, 0.8509], ["Cl", "4c", 0.1611, 0.9953, 0.8062], ["Cl", "4c", 0.1664, 0.8098, 0.2968]], "relaxed_in": "r²SCAN+rVV10", "starting_structure": "a calculated one from the Alexandria database"}, "ground_state": {"method": "r²SCAN+rVV10", "program": "dft", "energy_above_hull_meV_per_atom": 56, "magnetic_order": "ferromagnetic", "kind_of_order_is_decided_in_this_method": false}, "notes_on_the_results": {"notes": ["Electrons, whose edge lies at the zone-boundary point k = (1, 0, −0.5): 7.08 mₑ at 2° from c, 19.0 along b and 61 at 2° from the normal to the bc plane, with a harmonic mean of 14.3. Their density-of-states mass, that of one band with both spins which would hold as many carriers as all their valleys do, is 5.48 mₑ. At the edge's own wavevector, the next band of its spin lies 0.06 eV higher. Among the states within 0.1 eV of the edge, that vertical distance falls to zero. The other spin's edge lies about 1.38 eV higher.", "Holes, whose edge lies at the zone-boundary point k = (0, 0, 0.5): 6.22 mₑ along c, 25.7 along b and 67 normal to the bc plane, with a harmonic mean of 14.0. Their density-of-states mass, that of one band with both spins which would hold as many carriers as all their valleys do, is 8.89 mₑ. At the edge's own wavevector, the next band of its spin lies 0.03 eV lower. Among the states within 0.1 eV of the edge, that vertical distance falls to zero. The other spin's edge lies about 0.35 eV lower.", "The gap of these bands, 0.59 eV, is well under HSE06's, 2.08, so their edges may be other states than the real ones, or have other shapes.", "The remaining notes are on the crystal's structure and ground state.", "The crystal's relaxation began in space group P312 with 9 atoms in the primitive cell, and didn't keep that symmetry.", "The ground state leaves out spin–orbit coupling, which is strong on Ru, and can change or remove the moments, and with them the order and any gap."], "on_the_method": {"known_error": "We have no test on magnets or on bands as narrow as its electrons' and holes', whose masses depend strongly on the functional, and whose real carriers often hop as small polarons."}}, "run_times": {"this_property": ["r²SCAN+rVV10 single point with band energies, 4 runs (18 atoms, 72 k-points, spin-polarised): from 79 s (bands at 33 k-points) to 4.8 min (bands at 320 k-points) on 16 vCPUs (Intel Xeon), summing to 14 min.", "BoltzTraP2, band interpolation and Boltzmann transport (18 atoms, 10 bands, 211 irreducible k-points): 4 s on 4 vCPUs (AMD EPYC).", "Together these used 3.7 vCPU-hours."]}}